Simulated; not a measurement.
{"title": "Selective deposition: Mo(cht)(CO)₃ [tricarbonyl(cycloheptatriene)molybdenum] on a layer of the inhibitor butanal on amorphous Si₃N₄ with 4.3 NH₂ and 4.3 NH per nm²", "layer": {"each_molecule_binds_by": "butanal → C₄H₈O*", "note": "The layer is taken as given here, whether or not it would form and last at a process's temperature."}, "notation": "A star marks what is bound to the surface, and an inhibitor's group is written as its formula in square brackets.", "series": [{"series": "Selective deposition: Mo(cht)(CO)₃ [tricarbonyl(cycloheptatriene)molybdenum] on a layer of butanal on each surface", "what_changes": "the surface"}, {"series": "Selective deposition: each precursor on a layer of butanal on amorphous Si₃N₄ with 4.3 NH₂ and 4.3 NH per nm²", "what_changes": "the precursor"}, {"series": "Selective deposition: Mo(cht)(CO)₃ [tricarbonyl(cycloheptatriene)molybdenum] on a layer of each inhibitor on amorphous Si₃N₄ with 4.3 NH₂ and 4.3 NH per nm²", "what_changes": "the inhibitor"}], "method": {"slab": "The slab was cut from a glass that learned NEP potentials quenched from the melt, and that r²SCAN+rVV10 relaxed to zero stress. Its lower part is held, and the cut bonds there are capped with H. The learned PET-MAD-S 1.6 annealed both the glass and the slab's top, and r²SCAN+rVV10 then chose among several forms. Learned potentials proposed the layer's packing. For this record DFT relaxed all but the 39 held atoms of the slab's 118 (Si₃₁C₄H₃₆N₄₆O), in a periodic cell of 10.73 by 10.87 Å at 87° (1.16 nm²) that is 27.5 Å high.", "dft": "Plane-wave PAW DFT, with a cutoff of 540 eV (around which the plane waves fade out), the Γ point alone, Gaussian smearing of 0.01 eV and a dipole correction. Each gas is one molecule in a box, at the same cutoff. Structures were converged on r²SCAN+rVV10's own forces, to 0.05 eV/Å, or at worst 0.1, unless a doubt says otherwise, by our optimiser, in which a learned potential only chooses the next point. Each energy is then a single point with a search for lower electronic states, magnetic ones included. The values in HSE06-D3(BJ), optB88-vdW, rev-vdW-DF2 and ωB97M-V are such single points on r²SCAN+rVV10's structures, and not those methods' own minima or saddles.", "search": "The structures were proposed by the potential PET-MAD (PET-MAD-S 1.6, learned from r²SCAN without spin), with D3(BJ) added. For binding, the whole precursor was dropped on the layer from up to 32 starts, and the lowest were briefly annealed with the layer. A reaction's own start counts as bound too, unless the potential's way in to it has a hump that would hinder it. A lower start behind such a hump is noted, or listed as a reaction if it binds by over 1.8 eV. Each search's energies count from the lowest, in DFT, of a few forms of the layer alone, among them any lower one that it had itself made. These reactions were searched, unless a note says otherwise: the sort that is fastest on the clean face and up to two others, at the roomiest places that the layer leaves, and the likeliest of a few sorts of attack on the inhibitor. For each, the precursor was lowered into the layer from up to 32 starts, held with its bonds half made, and annealed. The lowest structures were climbed to saddles, or scanned along those bonds. Where the top was low, the precursor was also drawn back out by stages, to look for a higher point on its way in. DFT then converged the best path's top and its products, but didn't follow the path between them. A saddle has a negative curvature in DFT along the reacting bonds, and may have soft unstable motions besides. Where none was reached, the top is a structure that springs held, without the springs' energy, which can lie above or below the true saddle. Where the way in has a top too, the values are for the one whose free energy at 500 K is estimated to be higher, and each rate takes whichever is higher by its own method and temperature. A second learned potential also annealed some of the best structures, and its structure is used where DFT found that clearly lower. A lower pose or path, or another reaction altogether, may exist.", "states": "All of these are r²SCAN+rVV10's, unless a key names another method. An atom's number is its place in the cell, and a bonded neighbour is any atom within about 1.3 times the sum of the covalent radii, which at a saddle can be a mere contact. Energies count from the surface before the step, with any arriving gas far away. A slab's gap and edges are those of the whole thin slab at its k-points, surface states and underside included, so they aren't the material's own. The dipole is the whole cell's, and is positive where its positive end is on top. The room above a site is the mean distance to the inhibitors' nearest heavy atom from points 1.5, 3 and 4.5 Å above it, each counted up to 6 Å. Positions are those of the precursor and the atoms that hold it, with the vacuum along +z.", "rates": "Rates are by transition-state theory, from each named method's energies on r²SCAN+rVV10's structures, with a value for each temperature. The spread is the range of the methods' logarithms. rev-vdW-DF2 and optB88-vdW are close kin, so their agreement shows little. Gases are ideal, with their translation, rigid rotation, symmetry number and spin. Calculated vibrations are r²SCAN+rVV10's harmonic ones, of the whole molecule and of the surface's light atoms that it engages. A small imaginary one counts as real, and any under 50 cm⁻¹ is raised to that. Estimated vibrations come from a rule of ours, which turns a gas's rigid motions into soft vibrations and is fitted to calculated ones, so their prefactors are only typical ones. On 919 calculated states, most of them outside that fit, it misses the free energy's thermal part by 12% on average (about 13-fold in a rate at 280 °C), and by far more with bulky ligands, so it's shifted to match a like calculated state where there is one. For a bulky precursor that is bonded or reacting on an insulator's layer, that shift instead comes from fits of ours to how tightly its structure is held, made on about 4,000 calculated states. With each face left out in turn, they miss those states' thermal part by 5% on average (about threefold in a rate at 250 °C). They're less sure in the most crowded states, and at a top that is no saddle. Every site is taken to cover 0.2 nm², to match the calculated one, to ignore its neighbours and to trap each molecule that strikes it while it's empty. Desorption follows from that by detailed balance. “At once” marks a constant over kT/h, about 10¹³ s⁻¹, where this theory fails and no spread is given. A reaction's rate is how fast an unreacted site is converted for good, if that were its only reaction. A product can fall back until its by-product leaves, or until a further step uses it up, which is assumed to take a second. Only the time that a site spends unreacted is counted, so a rate can exceed that step's. The rate includes the wait for a molecule, so it can't exceed the collisions, and methods that all reach that limit may still differ on the barrier. Tunnelling, other conformers and a weakly bound molecule's free gliding are left out, so the spread isn't the whole error. These are single steps on an ideal face, and not rates of growth."}, "known_errors": ["This method's transition states missed our check against measurements: r²SCAN+rVV10 put 18 of 19, mostly of small molecules on silicon and metals, lower against the gas than experiments do, and was off by 0.38 eV on average (76% of their mean size, or 3.7 decades in a rate at 250 °C), and rev-vdW-DF2 by 0.30 eV (59%). A second check judged r²SCAN+rVV10's mean errors by pass marks that we fixed beforehand. Its measurements are mostly of small molecules, and its desorptions mostly of weakly bound ones, near 200 K. The 55 free-energy barriers to desorption from metals were 22% off, mostly too high, which passes, but is no better than guessing one value for all (rev-vdW-DF2 was 30% off, mostly too low, and misses). Without Au and Ag r²SCAN+rVV10's error is 32%, which would miss. The 31 on bare oxides and graphite were 18% off, which passes (rev-vdW-DF2 was 29% off, and misses). The 20 prefactors of desorption were 1.5 decades off, mostly too high, which only just passes, but is no better than guessing one value for all. The 16 free-energy barriers to a first reaction on metals were 26% off, mostly too low, which misses (rev-vdW-DF2 was 26% off, mostly too low, and misses). The 14 free-energy barriers to a layer's decomposition on metals were 51% off, mostly too high, which misses, and is no better than guessing one value for all (rev-vdW-DF2 was 50% off, and misses). The worst was four times too high, in a perfect layer that left its fragments no free site, and 3 more layers gave no value. The 10 chances that a precursor reacts at a collision were 4.2 decades off, too high in 8, which misses, and is no better than guessing one value for all (rev-vdW-DF2 was 4.0 decades off, too high in 8, and misses). About half of those references are our estimates from the dose that saturates a face, whereas the calculation is for its best site. The 12 chances that H₂ or CH₄ reacts at a collision with a metal were 1.6 decades off, too high in 12, which passes (rev-vdW-DF2 was 1.0 decades off, too high in 10, and passes). The 43 full layers' densities were 27% off, which misses. On metals the outcome was right for 42 of 43 molecules that react on heating, and 18 of 27 that leave whole, which misses. Another 5 of its slowest cases hadn't ended. No rate was checked for a precursor of Mo, Ru or Hf, on a native oxide, or for any precursor on a layer.", "The layer is one packing in a small periodic cell, on an ideal slab, and a missing molecule repeats in every cell. A real layer has a range of gaps, and boundaries and dirt, and can spread aside to make room. A co-reactant can also change it, as by hydrolysing a silane's remaining ligands. So these numbers don't say whether a real film grows. No barrier in a layer has been checked against a measurement.", "Forty cases on layers were searched again, from another seed and with twice the effort. In r²SCAN+rVV10, 76 bound states moved by 0.06 eV on average (5% of the binding), and three were lower by 0.2 to 0.9 eV. 126 reactions' tops moved by 0.15 eV (13% of their mean distance from the gas's level): 12 were lower by 0.2 to 1.3 eV, and 14 higher by 0.2 to 1.0. So the fastest rate at 250 °C moved over a hundredfold on 17 of 75 faces. Both searches share their potentials and their rules for sites, and can miss the same path.", "Outside the rates, energies are electronic ones, extrapolated to no smearing, with no zero-point, thermal or entropy terms and no spin–orbit coupling. They hold for this slab and coverage, and the slab's size wasn't varied for this case.", "These are calculated steps on ideal slabs, and no forecast of whether or where a film grows, even where the methods agree. A rule that we built on such steps called 22 of 50 published cases of selective deposition rightly (44%), where always saying “no selectivity” gets 25.", "The Si₃N₄ slab isn't in its lowest form. The values here count from the slab as it was prepared, unless they say otherwise."], "doubts": ["This is one patch of 1.2 nm² of one glass, whose sites differ from each other and from other patches'. Its top has tetrahedra that share an edge, which may be unusually reactive."], "on_the_full_layer": {"the_layer_alone": {"room_above_the_roomiest_site_Å": 6.0, "gap_eV": {"r²SCAN+rVV10": 3.91, "HSE06-D3(BJ)": 4.53}, "band_edges_from_the_vacuum_eV": {"r²SCAN+rVV10": {"highest_filled": -4.72, "lowest_empty": -0.81}, "HSE06-D3(BJ)": {"highest_filled": -5.35, "lowest_empty": -0.83}}, "dipole_e_Å": 0.37}, "binding": {"value": {"quantity": "adsorption energy of the whole precursor, which is negative where it binds", "eV": {"r²SCAN+rVV10": -0.92, "HSE06-D3(BJ)": -1.01, "optB88-vdW": -1.09, "rev-vdW-DF2": -0.82, "ωB97M-V": -0.98}, "agreement": "The slab's 5 methods with dispersion agree on the sign, and span 0.27 eV, or 29% of r²SCAN+rVV10's value."}, "held_by": "no bond or hydrogen bond, going by distances", "shortest_distances_Å": {"its H to the face's N": 2.44}, "height_of_its_Mo_above_the_undisturbed_layer's_highest_heavy_atom_Å": -1.2, "bader_charge_of_the_bound_molecule_e": -0.03}, "reactions": [{"sort": "loss of its CO to the gas", "equation": "Mo(cht)(CO)₃ → Mo(cht)(CO)₂* + CO"}, {"sort": "an attack at a lone pair of the inhibitor's O", "equation": "[C₄H₈O]* + Mo(cht)(CO)₃ → [C₄H₈O]Mo(cht)(CO)₂* + CO", "outcome": "Its products didn't keep their bonds as DFT relaxed them."}], "not_searched": ["The clean face's reaction N–H* + Mo(cht)(CO)₃ → N–Mo(CO)₃(cht·H)* wasn't searched here."], "rates": {"celsius": [150, 250, 350], "gas_pressure_Pa": 10, "log10_collisions_with_a_site_per_second": [4.2, 4.1, 4.1], "the_whole_molecule": {"vibrations": "estimated", "entropy_of_adsorption_J_per_mol_K_at_250_C_and_1_bar": -192, "desorption": {"log10_prefactor_per_second_at_250_C": 17.9, "arrhenius_activation_energy_eV_at_250_C": {"r²SCAN+rVV10": 0.81, "rev-vdW-DF2": 0.7, "optB88-vdW": 0.98, "HSE06-D3(BJ)": 0.9, "ωB97M-V": 0.87}, "log10_rate_constant_per_second": {"r²SCAN+rVV10": [8.3, 10.1, 11.4], "rev-vdW-DF2": [9.5, 11.2, 12.2], "optB88-vdW": [6.2, 8.5, 10.0], "HSE06-D3(BJ)": [7.2, 9.3, 10.7], "ωB97M-V": [7.6, 9.6, 10.9], "spread": [3.3, 2.7, 2.2]}}, "log10_share_of_sites_taken_if_it_did_not_react": {"r²SCAN+rVV10": [-4.1, -6.0, -7.3], "rev-vdW-DF2": [-5.4, -7.0, -8.1], "optB88-vdW": [-2.1, -4.4, -5.9], "HSE06-D3(BJ)": [-3.0, -5.1, -6.6], "ωB97M-V": [-3.4, -5.5, -6.8], "spread": [3.3, 2.6, 2.2]}}, "reactions": [{"equation": "Mo(cht)(CO)₃ → Mo(cht)(CO)₂* + CO"}]}}, "run_times": ["annealing of the layer with the learned potential PET-MAD and D3(BJ) (118 atoms): 681 s on 16 vCPUs (AMD EPYC).", "search for the precursor's poses on the layer with the learned potential PET-MAD and D3(BJ) (140 atoms): 829 s on 16 vCPUs (AMD EPYC).", "search for the precursor's reaction in the layer with the learned potential PET-MAD and D3(BJ), 2 runs (140 atoms): 2,853 to 3,789 s each on 16 vCPUs (AMD EPYC, Intel Xeon).", "r²SCAN+rVV10 relaxation of a molecule in the DFT code, with the learned potential PET-MAD choosing the steps (22 atoms): 38 s on 16 vCPUs (AMD EPYC).", "r²SCAN+rVV10 single point of a molecule in the DFT code, with a search for lower electronic states (22 atoms): 77 s on 16 vCPUs (AMD EPYC).", "r²SCAN+rVV10 relaxation, with the learned potential PET-MAD choosing the steps, 11 runs (118 to 140 atoms): 25 to 278 s each on 16 vCPUs (AMD EPYC, Intel Xeon).", "anneals by molecular dynamics, and relaxations with a learned potential, and not DFT, 3 runs (140 atoms): 168 to 180 s each on one shared H100.", "r²SCAN+rVV10 single point, with a search for lower electronic states, 8 runs (118 to 140 atoms): 72 to 192 s each on 16 vCPUs (AMD EPYC, Intel Xeon).", "r²SCAN+rVV10 search for a saddle in the DFT code, with the learned potential PET-MAD choosing the steps, 3 runs (140 atoms): 416 to 1,162 s each on 16 vCPUs (AMD EPYC, Intel Xeon).", "r²SCAN+rVV10 relaxation of a molecule in the DFT code, with the learned potential PET-MAD choosing the steps (2 atoms): 14 s on 8 vCPUs (AMD EPYC).", "r²SCAN+rVV10 single point of a molecule in the DFT code, with a search for lower electronic states (2 atoms): 18 s on 8 vCPUs (AMD EPYC).", "rev-vdW-DF2 single point, with a search for lower electronic states (118 atoms): 38 s on 16 vCPUs (AMD EPYC).", "optB88-vdW single point, with a search for lower electronic states (118 atoms): 30 s on 16 vCPUs (AMD EPYC).", "HSE06-D3(BJ) single point, with a search for lower electronic states (118 atoms): 13 s on one H200.", "ωB97M-V single point, with a search for lower electronic states (118 atoms): 24 s on one H200.", "rev-vdW-DF2 single point of a molecule in the DFT code, with a search for lower electronic states (22 atoms): 23 s on 16 vCPUs (AMD EPYC).", "optB88-vdW single point of a molecule in the DFT code, with a search for lower electronic states (22 atoms): 21 s on 16 vCPUs (AMD EPYC).", "HSE06-D3(BJ) single point of a molecule in the DFT code, with a search for lower electronic states (22 atoms): 9 s on one H200.", "ωB97M-V single point of a molecule in the DFT code, with a search for lower electronic states (22 atoms): 19 s on one H200.", "rev-vdW-DF2 single point of a molecule in the DFT code, with a search for lower electronic states (2 atoms): 12 s on 8 vCPUs (AMD EPYC).", "optB88-vdW single point of a molecule in the DFT code, with a search for lower electronic states (2 atoms): 10 s on 8 vCPUs (AMD EPYC).", "HSE06-D3(BJ) single point of a molecule in the DFT code, with a search for lower electronic states (2 atoms): 11 s on 8 vCPUs (AMD EPYC).", "ωB97M-V single point of a molecule in the DFT code, with a search for lower electronic states (2 atoms): 28 s on 8 vCPUs (AMD EPYC).", "rev-vdW-DF2 single points on 7 structures in the DFT code, with a search for lower electronic states (140 atoms): 735 s on 16 vCPUs (Intel Xeon).", "optB88-vdW single points on 7 structures in the DFT code, with a search for lower electronic states (140 atoms): 292 s on 16 vCPUs (AMD EPYC).", "HSE06-D3(BJ) single points on 7 structures in the DFT code, with a search for lower electronic states (140 atoms): 1,186 s on 16 vCPUs (AMD EPYC).", "ωB97M-V single points on 7 structures in the DFT code, with a search for lower electronic states (140 atoms): 4,402 s on 16 vCPUs (AMD EPYC).", "r²SCAN+rVV10 force constants by finite differences in the DFT code, 4 runs (22 to 140 atoms): 421 to 1,692 s each on 16 vCPUs (AMD EPYC, Intel Xeon)."]}